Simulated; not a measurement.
{"material": "amorphous SiO₂/largely crystalline HfO₂ with an oxide layer of 50% La and 50% Sc", "family": "dipole layers between amorphous silica and largely crystalline hafnia", "design": {"dopant": "La", "codopant": "Sc", "share": 50}, "added_cations_1e14_per_cm2": {"La": 3.63, "Sc": 3.63}, "method": "Learned potentials made this structure. NEP89 quenched the two films, and PET-MAD relaxed them, and then, with every mass set to 25 u, melted the middle of the stack at 5000 K, held it at 3200 K for 4.5 ps, cooled it to 1400 K in 9 ps and then to 100 K, and relaxed it. r²SCAN at 500 eV (PAW, Γ point, dipole correction) then relaxed it for up to 12 steps, towards 0.12 eV/Å. Atoms tagged 0 stayed where the potentials put them, and those tagged 2 moved as one body. The undoped stacks' and crystalline oxides' values were calculated beforehand in the DFT code, with the same PAW files. A threshold shift is the vacuum step of a blank, which is the same stack with a layer of HfO₂, less this stack's.", "check_against_measurements": "This method missed its check: for six elements, differences between mean shifts were 0.32 V off, where 0.25 was allowed and predicting no change gives 0.44. That supports a large change's direction, and not its size. The other quantities are unchecked. Measured with Sc alone, in other stacks: −0.05 V for a whole film of its oxide, with fixed charge taken out (Adachi et al., ECS Transactions 11(4), 157, 2007).", "limits": "There is no silicon channel, gate metal or fixed charge, and the layer was put at the interface by hand. The potentials have no explicit long-range electrostatics. PET-MAD's energies favour large dipoles more than r²SCAN's do, so it probably exaggerates differences between layers. The slab's free faces can set its gap. The melt's height is fixed by an assumed volume for each oxide, which the added thickness mostly repeats.", "note": "This is one small glass. Its step scatters from glass to glass by 0.6 to 1.2 V, depending on the layer, so only the mean of many is a prediction. A state's shares are as the DFT code divides it among the atoms, and another division would give other shares.", "zero_of_the_shifts": "The blank only adds HfO₂ to HfO₂, which should shift nothing, yet its vacuum step lies 0.26 ± 0.05 V from that of the stack with no layer, for an unknown cause. So the zero of these shifts is unsure by about that much, and those from the blank were mostly more negative than the measured ones.", "threshold_shift_of_all_cells_V": {"mean": -0.437, "standard_error": 0.065, "cells": 128, "mean_from_the_stack_with_no_layer": -0.172}, "r2SCAN": {"vacuum_step_hafnia_less_silica_eV": -1.481, "slab_gap_eV": 4.271, "highest_filled_state_shares": {"O": 0.95, "Si": 0.0, "Hf": 0.03, "Sc": 0.02, "La": 0.01}, "lowest_empty_state_shares": {"O": 0.39, "Si": 0.0, "Hf": 0.61, "Sc": 0.0, "La": 0.0}, "threshold_shift_V": 0.086, "largest_force_left_eV_per_angstrom": 0.249, "dopants": {"La": {"effective_coordination_number": 5.62, "oxygen_bond_angstrom": 2.444, "share_of_its_oxygens_on_Si": 0.36, "share_of_its_oxygens_on_Hf": 0.55}, "Sc": {"effective_coordination_number": 4.66, "oxygen_bond_angstrom": 2.058, "share_of_its_oxygens_on_Si": 0.25, "share_of_its_oxygens_on_Hf": 0.56}}, "Si_O_Si_bridges": 45, "oxygens_on_one_Si": 7, "O_O_bonds": 0}, "structure_from_the_learned_potentials": {"cell_angstrom": [10.5, 10.5, 29.0], "elements": "O O Si O Si O O O O O Si Si O O O O O O O Si O O Si O O O O O Si O O O O Si O Si O Si O O Si O O O Si O O O Si O Si Si Si Si Si O O O O O O O O O Si Si Si Si O Si O Si O O O Hf O O O O O O O Hf Hf O O O O O Hf Hf O O O O O O Hf Hf O O Hf O Hf O O Hf Hf O Hf Hf O O Hf O Hf O O Hf O O O O O O Hf O Hf O O Hf O O O Hf O Hf Hf O O Hf Hf O Sc O Sc O La O O Sc La O O La O O O La O O Sc O", "tags": "11101100100001111100010011001010101110101001101101000000001100000111111121221212111222211121221111211111122112211222122221212222112211121122211211111111111111111111", "positions_angstrom": [[1.099, 3.856, 11.696], [10.272, 4.113, 9.404], [1.905, 0.686, 9.462], [2.556, 7.418, 8.711], [10.424, 3.125, 10.734], [2.999, 3.58, 16.314], [2.048, 0.667, 7.884], [3.734, 3.728, 5.951], [1.279, 9.694, 9.836], [0.396, 8.59, 7.667], [4.088, 7.032, 8.361], [5.14, 9.681, 6.832], [4.251, 5.845, 7.274], [3.583, 3.118, 11.354], [9.147, 8.866, 11.297], [6.899, 4.89, 12.549], [8.562, 6.332, 11.033], [0.313, 7.278, 9.998], [7.866, 5.01, 7.562], [4.957, 4.532, 6.635], [5.914, 10.472, 8.034], [8.286, 10.492, 9.129], [1.022, 4.642, 8.525], [4.654, 8.32, 7.571], [6.776, 1.654, 10.55], [6.647, 8.965, 10.374], [7.579, 8.41, 7.862], [7.849, 2.363, 8.301], [6.844, 3.829, 13.806], [9.134, 9.117, 5.79], [9.187, 3.902, 11.736], [1.551, 3.405, 7.613], [7.183, 4.338, 9.938], [1.189, 8.236, 9.015], [4.862, 7.474, 12.616], [9.807, 7.336, 11.263], [7.337, 10.428, 12.47], [7.139, 3.821, 8.381], [2.896, 8.39, 11.553], [9.204, 5.132, 5.419], [2.517, 4.352, 11.1], [6.347, 9.361, 5.757], [3.873, 10.435, 6.159], [2.272, 4.856, 9.555], [7.563, 8.95, 11.765], [7.524, 7.031, 5.676], [3.148, 5.66, 11.808], [1.176, 1.946, 10.137], [2.306, 0.413, 6.301], [3.452, 0.786, 10.008], [7.704, 5.474, 6.013], [7.001, 9.549, 8.857], [0.225, 5.644, 5.806], [2.143, 3.384, 6.071], [7.676, 8.526, 6.237], [5.615, 3.677, 7.852], [6.231, 4.824, 5.607], [2.024, 1.841, 5.567], [4.617, 6.853, 9.913], [9.378, 1.822, 10.57], [0.423, 7.21, 5.35], [0.58, 5.734, 7.4], [1.295, 9.807, 5.635], [1.266, 4.502, 5.242], [0.193, 8.676, 6.075], [3.851, 7.073, 11.393], [7.966, 4.834, 11.264], [8.135, 1.5, 9.637], [0.04, 7.28, 12.704], [6.508, 1.252, 12.07], [4.913, 0.908, 12.175], [3.516, 1.508, 11.454], [9.255, 6.806, 21.924], [8.214, 4.026, 14.64], [7.505, 9.559, 23.697], [5.758, 8.27, 23.317], [0.513, 8.249, 19.824], [2.259, 4.286, 21.734], [4.048, 10.229, 19.994], [4.009, 1.876, 23.756], [0.212, 2.235, 16.484], [7.483, 0.262, 20.055], [2.711, 9.475, 14.414], [9.261, 3.027, 23.322], [0.506, 0.442, 22.223], [5.763, 4.278, 21.737], [0.511, 1.876, 23.75], [9.412, 7.89, 17.906], [0.513, 5.48, 20.077], [2.244, 5.402, 18.06], [9.256, 8.271, 23.316], [9.233, 9.234, 19.563], [4.002, 9.56, 23.691], [7.506, 7.118, 23.744], [5.451, 9.378, 14.519], [0.253, 4.032, 14.792], [3.882, 2.946, 19.595], [4.031, 5.512, 20.071], [7.507, 5.687, 22.217], [5.53, 4.08, 19.529], [9.757, 0.567, 14.098], [0.944, 3.234, 18.722], [1.164, 4.162, 16.596], [9.013, 2.399, 18.995], [2.416, 4.209, 19.707], [4.004, 7.12, 23.743], [4.007, 4.315, 23.689], [0.313, 1.302, 18.283], [2.173, 9.547, 19.524], [0.502, 9.561, 23.688], [4.005, 5.689, 22.217], [4.86, 2.99, 16.426], [7.97, 1.569, 16.055], [7.511, 1.874, 23.758], [4.007, 0.442, 22.229], [0.508, 4.317, 23.685], [5.916, 9.423, 19.548], [5.761, 9.529, 21.739], [2.258, 6.808, 21.919], [5.761, 3.024, 23.324], [2.26, 1.556, 21.935], [7.568, 8.148, 19.768], [5.756, 6.802, 21.927], [0.494, 0.309, 20.11], [2.254, 9.532, 21.733], [9.259, 4.281, 21.734], [2.26, 3.028, 23.32], [5.76, 1.553, 21.942], [9.472, 2.351, 14.953], [7.486, 5.005, 19.86], [9.258, 1.557, 21.938], [7.508, 0.439, 22.23], [1.952, 0.219, 17.935], [9.291, 0.009, 17.955], [5.599, 3.977, 14.806], [2.256, 8.272, 23.313], [0.721, 6.225, 16.225], [3.936, 6.663, 17.74], [0.506, 5.691, 22.212], [7.511, 4.315, 23.692], [9.251, 9.532, 21.737], [9.369, 4.207, 19.568], [0.562, 6.82, 18.292], [0.507, 7.121, 23.739], [7.55, 1.252, 18.136], [2.49, 0.716, 12.416], [3.967, 9.739, 15.923], [5.268, 5.062, 17.735], [7.641, 9.915, 15.355], [4.469, 7.461, 16.025], [5.222, 7.716, 18.758], [5.859, 7.363, 14.381], [0.766, 9.796, 12.809], [9.558, 5.208, 17.876], [7.524, 7.279, 15.583], [9.642, 6.05, 14.569], [6.102, 2.685, 18.116], [2.417, 7.994, 18.185], [7.419, 7.995, 13.043], [7.418, 6.702, 17.886], [4.59, 1.129, 15.984], [6.914, 2.313, 13.198], [3.99, 9.468, 12.929], [6.458, 10.015, 17.641]]}, "structure_after_r2SCAN": {"cell_angstrom": [10.5, 10.5, 29.0], "elements": "O O Si O Si O O O O O Si Si O O O O O O O Si O O Si O O O O O Si O O O O Si O Si O Si O O Si O O O Si O O O Si O Si Si Si Si Si O O O O O O O O O Si Si Si Si O Si O Si O O O Hf O O O O O O O Hf Hf O O O O O Hf Hf O O O O O O Hf Hf O O Hf O Hf O O Hf Hf O Hf Hf O O Hf O Hf O O Hf O O O O O O Hf O Hf O O Hf O O O Hf O Hf Hf O O Hf Hf O Sc O Sc O La O O Sc La O O La O O O La O O Sc O", "tags": "11101100100001111100010011001010101110101001101101000000001100000111111121221212111222211121221111211111122112211222122221212222112211121122211211111111111111111111", "positions_angstrom": [[1.118, 3.849, 11.655], [10.264, 4.116, 9.39], [1.905, 0.684, 9.47], [2.556, 7.418, 8.711], [10.44, 3.106, 10.697], [3.251, 2.854, 15.819], [2.048, 0.667, 7.884], [3.734, 3.728, 5.951], [1.308, 9.668, 9.857], [0.396, 8.59, 7.667], [4.088, 7.032, 8.361], [5.14, 9.681, 6.832], [4.251, 5.845, 7.274], [3.605, 3.102, 11.348], [9.148, 8.79, 11.128], [7.002, 4.782, 12.683], [8.509, 6.265, 10.902], [0.313, 7.21, 9.908], [7.866, 5.01, 7.562], [4.957, 4.532, 6.635], [5.914, 10.472, 8.034], [8.318, 10.466, 9.102], [1.022, 4.642, 8.525], [4.654, 8.32, 7.571], [6.714, 1.456, 10.453], [6.621, 8.882, 10.308], [7.579, 8.41, 7.862], [7.849, 2.363, 8.301], [7.055, 3.514, 13.809], [9.134, 9.117, 5.79], [9.256, 3.96, 11.763], [1.551, 3.405, 7.613], [7.154, 4.238, 9.983], [1.189, 8.236, 9.015], [5.095, 7.292, 12.386], [9.768, 7.26, 11.134], [7.166, 10.203, 12.432], [7.139, 3.821, 8.381], [3.093, 8.363, 11.52], [9.204, 5.132, 5.419], [2.549, 4.325, 11.073], [6.347, 9.361, 5.757], [3.873, 10.435, 6.159], [2.288, 4.837, 9.536], [7.591, 8.82, 11.645], [7.524, 7.031, 5.676], [3.147, 5.646, 11.784], [1.101, 1.925, 10.084], [2.306, 0.413, 6.301], [3.415, 0.782, 10.084], [7.704, 5.474, 6.013], [7.001, 9.549, 8.857], [0.225, 5.644, 5.806], [2.143, 3.384, 6.071], [7.676, 8.526, 6.237], [5.615, 3.677, 7.852], [6.231, 4.824, 5.607], [2.024, 1.841, 5.567], [4.664, 6.737, 9.844], [9.29, 1.892, 10.592], [0.423, 7.21, 5.35], [0.58, 5.734, 7.4], [1.295, 9.807, 5.635], [1.266, 4.502, 5.242], [0.193, 8.676, 6.075], [3.938, 6.988, 11.31], [7.961, 4.784, 11.27], [8.123, 1.469, 9.608], [0.073, 7.111, 12.518], [6.512, 1.113, 11.992], [4.918, 0.909, 12.252], [3.497, 1.492, 11.549], [9.742, 5.899, 21.439], [8.433, 3.618, 14.634], [7.992, 8.652, 23.212], [6.245, 7.363, 22.833], [0.988, 7.43, 19.34], [2.747, 3.379, 21.249], [4.502, 9.403, 19.529], [4.496, 0.969, 23.271], [0.461, 1.509, 16.055], [7.995, -0.638, 19.617], [2.94, 9.134, 14.274], [9.748, 2.12, 22.837], [0.994, -0.465, 21.738], [6.25, 3.371, 21.252], [0.998, 0.969, 23.266], [9.871, 7.082, 17.424], [0.996, 4.648, 19.612], [2.657, 4.646, 17.6], [9.743, 7.364, 22.831], [9.666, 8.395, 19.061], [4.49, 8.653, 23.207], [7.994, 6.212, 23.259], [5.603, 8.728, 14.539], [0.486, 3.299, 14.349], [4.305, 2.303, 18.491], [4.488, 4.633, 19.65], [7.994, 4.78, 21.733], [6.07, 3.347, 19.088], [9.823, 0.019, 13.738], [1.376, 2.385, 18.305], [1.441, 3.426, 16.106], [9.528, 1.528, 18.626], [2.851, 3.423, 19.18], [4.491, 6.214, 23.259], [4.494, 3.409, 23.205], [0.75, 0.487, 17.766], [2.623, 8.725, 19.058], [0.99, 8.655, 23.203], [4.492, 4.782, 21.733], [5.055, 2.287, 16.335], [8.191, 0.924, 15.755], [7.998, 0.967, 23.274], [4.495, -0.465, 21.745], [0.996, 3.41, 23.2], [6.376, 8.554, 19.065], [6.248, 8.622, 21.254], [2.745, 5.902, 21.435], [6.248, 2.118, 22.839], [2.747, 0.65, 21.451], [8.014, 7.282, 19.248], [6.244, 5.896, 21.442], [0.995, -0.522, 19.598], [2.742, 8.625, 21.249], [9.746, 3.374, 21.249], [2.747, 2.121, 22.835], [6.247, 0.646, 21.458], [9.585, 1.754, 14.63], [7.992, 4.198, 19.411], [9.745, 0.65, 21.453], [7.996, -0.468, 21.746], [2.448, -0.604, 17.4], [9.74, -0.808, 17.457], [5.787, 3.367, 14.728], [2.743, 7.366, 22.828], [1.16, 5.507, 15.738], [4.356, 5.832, 17.168], [0.993, 4.784, 21.727], [7.999, 3.408, 23.207], [9.738, 8.625, 21.252], [9.881, 3.355, 19.102], [1.025, 6.046, 17.795], [0.995, 6.214, 23.255], [7.993, 0.482, 17.773], [2.418, 0.816, 12.498], [4.013, 9.223, 15.917], [5.796, 4.341, 17.339], [7.895, 9.207, 15.021], [4.701, 6.36, 15.387], [5.659, 6.965, 18.098], [6.123, 6.726, 14.026], [1.108, 9.467, 12.681], [10.106, 4.352, 17.399], [7.842, 6.651, 15.192], [10.068, 5.391, 14.066], [6.663, 1.938, 17.852], [2.896, 7.256, 17.648], [7.578, 7.811, 12.875], [7.881, 5.836, 17.34], [4.833, 0.463, 15.822], [7.26, 2.151, 12.945], [4.392, 9.222, 12.978], [6.858, 9.319, 17.279]]}, "run_times": ["melt and quench of 2 cells with the learned potential PET-MAD, 64 runs (164 atoms): 2,180 to 5,998 s each on 4 vCPUs (AMD EPYC, Intel Xeon).", "r²SCAN relaxation, 128 runs (164 atoms): 141 to 934 s each on 16 vCPUs (AMD EPYC, Intel Xeon).", "HSE06 single point, 4 runs (164 atoms): 595 to 769 s each on 16 vCPUs (AMD EPYC, Intel Xeon)."]}